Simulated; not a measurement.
{"property": "segregation of a dopant, solute or vacancy to a planar fault", "host": "Ru", "host_structure": "fcc", "fault": "coherent twin boundary on (1 1 1)", "guest": "Ge on a site of Ru", "series": ["Guests on sites of Ru at the coherent twin boundary on (1 1 1) in fcc Ru"], "definition": "A segregation energy is that of the cell with the guest at a site, less that with it at the reference, 8.7 Å from the fault's middle. A negative one means that the fault binds the guest.", "method": "r²SCAN, with plane waves and PAW, in a fixed periodic cell of 192 sites, in which the faults lie 17 Å apart and the guest 9.3 Å from its images. The learned potential PET-MAD, which knows no charge, relaxed 15 starts, with the guest or its neighbours pushed off each site. r²SCAN relaxed every atom, from each ideal site, keeping each start's symmetry. The plane waves faded out smoothly about a cutoff of 450 eV, with Gaussian smearing of 0.2 eV, and energies are taken to zero width. It was relaxed on 4×4×1 k-points, and its energy is on 7×7×2. The DFT code's search for lower electronic states ran on each final structure, on the coarser mesh, and included magnetic ones. PBEsol and RPBE repeated the main sites as single points on r²SCAN's structures, at 360 and 360 eV. The structures were scaled by 0.996 for PBEsol and 1.012 for RPBE, which brings the pure host to that functional's own volume. There is no spin–orbit coupling, and no vibration or temperature. Neighbours are listed out to 3.27 Å, or to 1.22 times the nearest one's distance if that is more.", "known_errors": "No segregation energy has been checked directly. The changes that they imply in an intrinsic fault's energy missed their check against four measured alloys of Cu and Ag, with 5 to 10% of solute: all fell, as measured, but the median error was 75% (8 mJ/m²), and the three of Cu fell too far. Wider or longer cells, or denser k-meshes, moved the energies of ten substitutional solutes in nonmagnetic elemental metals by 0.005 eV (5%) on average, and at most by 0.02. Larger cells weren't tried in compounds. A search with three times the starts and no symmetry changed one of 13 cases drawn at random, none of them an interstitial, by over 0.01 eV. That was Ni in TiN, by 0.06, which can leave its site in several directions. A metal's expansion is an estimate, corrected by the finer mesh's stress and a guessed stiffness, and can differ by 0.05 Å from its relaxed structure's.", "doubts": ["Some of these results are doubtful; see the notes after them."], "segregation_energy_on_the_site_nearest_the_fault's_middle_eV": {"r2SCAN": 0.16, "PBEsol": 0.147, "RPBE": 0.161}, "agreement": "The methods agree on the sign. They span 0.014, or 9% of their mean size.", "lowest_site_near_the_fault": {"height_ang": -4.36, "segregation_energy_eV": {"r2SCAN": -0.029, "PBEsol": -0.035, "RPBE": -0.028}}, "sites": [{"height_ang": 0.0, "segregation_energy_eV": {"r2SCAN": 0.16, "PBEsol": 0.147, "RPBE": 0.161}, "r2SCAN": {"without_the_guest": {"stacking": "hexagonal", "neighbours_ang": "6 Ru at 2.638, 6 Ru at 2.677", "bader_charge_e": 0.01}, "neighbours_ang": "6 Ru at 2.681, 6 Ru at 2.711", "move_off_the_site_ang": 0.0, "bader_charge_e": 0.16, "segregation_on_the_coarser_mesh_eV": 0.208}}, {"height_ang": -2.14, "segregation_energy_eV": {"r2SCAN": 0.23, "PBEsol": 0.217, "RPBE": 0.214}, "r2SCAN": {"without_the_guest": {"stacking": "cubic", "neighbours_ang": "3 Ru at 2.638, 6 Ru at 2.677, 3 Ru at 2.709", "bader_charge_e": 0.0}, "neighbours_ang": "3 Ru at 2.689, 3 Ru at 2.703, 6 Ru at 2.726", "move_off_the_site_ang": 0.07, "bader_charge_e": 0.15, "segregation_on_the_coarser_mesh_eV": 0.259}}, {"height_ang": -4.36, "segregation_energy_eV": {"r2SCAN": -0.029, "PBEsol": -0.035, "RPBE": -0.028}, "r2SCAN": {"without_the_guest": {"stacking": "cubic", "neighbours_ang": "3 Ru at 2.661, 6 Ru at 2.677, 3 Ru at 2.709", "bader_charge_e": -0.01}, "neighbours_ang": "9 Ru at 2.717, 3 Ru at 2.749", "move_off_the_site_ang": 0.01, "bader_charge_e": 0.13, "segregation_on_the_coarser_mesh_eV": -0.019}}, {"height_ang": -6.53, "segregation_energy_eV": {"r2SCAN": 0.12}, "r2SCAN": {"without_the_guest": {"stacking": "cubic", "neighbours_ang": "3 Ru at 2.661, 6 Ru at 2.677, 3 Ru at 2.682", "bader_charge_e": 0.01}, "neighbours_ang": "9 Ru at 2.716, 3 Ru at 2.721", "move_off_the_site_ang": 0.0, "bader_charge_e": 0.14, "segregation_on_the_coarser_mesh_eV": 0.104}}, {"height_ang": -8.72, "role": "the reference", "stands_at_eV": 0.0, "r2SCAN": {"without_the_guest": {"stacking": "cubic", "neighbours_ang": "6 Ru at 2.677, 6 Ru at 2.682", "bader_charge_e": 0.0}, "neighbours_ang": "12 Ru at 2.722", "move_off_the_site_ang": 0.0, "bader_charge_e": 0.13}}], "change_in_the_fault's_energy_for_each_percent_of_those_sites_mJ_per_m2": {"about": "It's an estimate for dilute guests spread at random, with no segregation. One part sums the energies on the 5 atomic planes of Ru nearest the fault, and is uncertain by about 15.5, from the reference alone. The other is from the fault's own stress, as each per cent changes the lattice by +0.032%, taken as alike along all axes.", "r2SCAN": 13.3, "its_parts": {"from_the_sites": 14.5, "from_the_lattice": -1.2}}, "relaxation_volume_at_the_reference_from_the_cell's_pressure_r2SCAN_ang3": 1.3, "clean_fault_r2SCAN": {"energy_mJ_per_m2": -252, "expansion_along_the_normal_ang": -0.04, "volume_for_each_site_ang3": 13.53}, "perfect_crystal_r2SCAN": {"space_group": "Fm-3m (225)", "unstrained_cell_to_which_the_indices_refer": {"a_ang": 3.786, "b_ang": 3.786, "c_ang": 3.786, "alpha": 90.0, "beta": 90.0, "gamma": 90.0}, "bulk_modulus_at_fixed_shape_and_sites_GPa": 332}, "structures_r2SCAN": {"about": "The atoms are those nearest the guest, in Å from it, with z along the fault's normal.", "cell_ang": [[8.031, -4.636, 0.0], [0.0, 9.273, 0.0], [0.0, 0.0, 34.883]], "at_a_height_of_0.0_ang": ["Ge 0.000 0.000 0.000", "Ru 1.330 2.328 0.000", "Ru 2.681 -0.012 0.000", "Ru -1.351 -2.316 0.000", "Ru 1.351 -2.316 0.000", "Ru -2.681 -0.012 0.000", "Ru -1.330 2.328 0.000", "Ru -1.373 0.793 -2.199", "Ru -1.373 0.793 2.199", "Ru 0.000 -1.586 -2.199", "Ru 0.000 -1.586 2.199", "Ru 1.373 0.793 -2.199", "Ru 1.373 0.793 2.199", "Ru -2.676 -1.545 -2.140", "Ru -2.676 -1.545 2.140", "Ru 2.676 -1.545 -2.140", "Ru 2.676 -1.545 2.140", "Ru 0.000 3.090 -2.140", "Ru 0.000 3.090 2.140", "Ru 4.011 0.778 -2.137", "Ru 4.011 0.778 2.137", "Ru -2.679 3.085 -2.137", "Ru -2.679 3.085 2.137", "Ru -1.332 -3.863 -2.137", "Ru -1.332 -3.863 2.137", "Ru 1.332 -3.863 -2.137", "Ru 1.332 -3.863 2.137", "Ru 2.679 3.085 -2.137", "Ru 2.679 3.085 2.137", "Ru -4.011 0.778 -2.137"], "at_the_reference": ["Ge 0.000 0.000 0.000", "Ru 1.360 2.355 0.000", "Ru 2.720 0.000 0.000", "Ru -1.360 -2.355 0.000", "Ru 1.360 -2.355 0.000", "Ru -2.720 0.000 0.000", "Ru -1.360 2.355 0.000", "Ru 1.361 0.786 -2.225", "Ru -1.361 -0.786 2.225", "Ru 1.361 -0.786 2.225", "Ru 0.000 -1.572 -2.225", "Ru 0.000 1.572 2.225", "Ru -1.361 0.786 -2.225", "Ru 2.669 1.541 2.184", "Ru -2.669 -1.541 -2.184", "Ru 0.000 -3.082 2.184", "Ru 2.669 -1.541 -2.184", "Ru -2.669 1.541 2.184", "Ru 0.000 3.082 -2.184", "Ru 1.333 0.770 4.363", "Ru -1.333 -0.770 -4.363", "Ru 0.000 -1.539 4.363", "Ru 1.333 -0.770 -4.363", "Ru -1.333 0.770 4.363", "Ru 0.000 1.539 -4.363", "Ru -4.009 -0.776 2.195", "Ru 2.677 3.084 -2.195", "Ru -2.677 -3.084 2.195", "Ru 4.009 0.776 -2.195", "Ru 4.015 2.318 0.000"]}, "notes_on_the_results": {"doubts": ["The two farthest sites differ by 0.120 eV, or 52% of the largest energy near the fault, so the reference is that uncertain."]}, "run_times": ["r²SCAN relaxation of the perfect crystal, in the DFT code (1 atoms): 14 s on 8 vCPUs (AMD EPYC).", "r²SCAN relaxation of a fault, with single points of it and of the perfect crystal, in the DFT code (16 atoms): 452 s on 16 vCPUs (AMD EPYC).", "a search of a guest's sites and forms on the learned potential PET-MAD (192 atoms): 103 s on 16 vCPUs (AMD EPYC).", "r²SCAN runs of the wide cell without a guest, in the DFT code, 2 runs (192 atoms): 97 to 582 s each on 16 vCPUs (AMD EPYC).", "r²SCAN relaxation and single point of a guest at one site, in the DFT code, 5 runs (192 atoms): 1,198 to 3,336 s each on 32 vCPUs (AMD EPYC, AMD EPYC 9755, Intel Xeon).", "PBEsol search for the perfect crystal's volume, in the DFT code (1 atoms): 8 s on 8 vCPUs (AMD EPYC).", "PBEsol single points on r²SCAN's structures, in the DFT code, 4 runs (192 atoms): 1,236 to 2,243 s each on 16 vCPUs (AMD EPYC 9755, Intel Xeon 6975P-C, Intel Xeon Platinum 8488C).", "RPBE search for the perfect crystal's volume, in the DFT code (1 atoms): 7 s on 8 vCPUs (AMD EPYC).", "RPBE single points on r²SCAN's structures, in the DFT code, 4 runs (192 atoms): 904 to 2,690 s each on 16 vCPUs (Intel Xeon 6975P-C, Intel Xeon Platinum 8488C)."]}